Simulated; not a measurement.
{"formula": "SbO2", "space_group": "Pna2_1", "property": "Seebeck coefficient against doping and temperature", "of": {"carriers": "electrons"}, "method": {"name": "Boltzmann equation at a constant relaxation time, on r²SCAN's bands with spin–orbit coupling", "program": "The DFT code and BoltzTraP2 26.3.1", "known_error": "In our only tests with gaps over 1 eV in r²SCAN, on three oxides and TiCoSb, whose gaps reach 2.2 eV, it fell short of all 14 measured coefficients, typically by a third. Our checks add no k-points between the lines that a note describes, so a value can occasionally be off by several times what they show, above all where many bands cross near an edge, as in a supercell."}, "notes": ["Each mass is that of one parabolic band with as many electrons and the same conductivity or Seebeck coefficient.", "The values without an axis are for grains of all orientations side by side.", "While one sign of carrier conducts, the coefficient depends on how the relaxation time changes with energy, and not on its length. The second set of values has scattering in proportion to the density of states, which in doped crystals missed measurements by more, nearly always falling short, and sometimes had the wrong sign.", "The highest power factor is sought among the dopings of 10¹⁷ to 10²¹ per cm³ that give the coefficient the carriers' own sign, and leave the Fermi level within 0.5 eV of the gap.", "Doping only moves the Fermi level in the static crystal's bands, which is crude at 10²¹ per cm³. Phonon drag and polarons are left out, and whether the crystal can be so doped or so heated isn't calculated.", "The remaining notes are on the crystal's structure and ground state.", "The gap in r²SCAN is typically 20 to 30% too narrow, by our tests."], "values": {"net_doping_per_cm3": [1e+18, 1e+19, 1e+20, 1e+21], "seebeck_coefficient_microvolt_per_K": {"300 K": [-527, -330, -146, -33], "600 K": [-610, -412, -219, -65], "900 K": [-657, -459, -264, -92]}, "seebeck_coefficient_with_scattering_by_density_of_states_microvolt_per_K": {"300 K": [-485, -290, -116, -25], "600 K": [-569, -372, -181, -48], "900 K": [-618, -420, -227, -71]}, "seebeck_coefficient_by_axis_microvolt_per_K": {"a": {"300 K": [-532, -335, -149, -36], "600 K": [-615, -417, -224, -69], "900 K": [-663, -465, -270, -98]}, "b": {"300 K": [-530, -333, -147, -34], "600 K": [-612, -414, -220, -64], "900 K": [-658, -460, -265, -91]}, "c": {"300 K": [-501, -305, -128, 12], "600 K": [-575, -377, -182, 1], "900 K": [-608, -410, -212, -19]}}, "conductivity_over_relaxation_time_1e18_per_ohm_m_s": {"300 K": [0.034, 0.34, 3.3, 25], "600 K": [0.031, 0.31, 3.0, 25], "900 K": [0.029, 0.29, 2.8, 24]}, "conductivity_over_relaxation_time_by_axis_1e18_per_ohm_m_s": {"a": {"300 K": [0.053, 0.53, 5.2, 44], "600 K": [0.051, 0.51, 5.0, 43], "900 K": [0.048, 0.48, 4.7, 42]}, "b": {"300 K": [0.036, 0.36, 3.5, 28], "600 K": [0.034, 0.34, 3.3, 27], "900 K": [0.031, 0.31, 3.1, 26]}, "c": {"300 K": [0.012, 0.12, 1.0, 3.2], "600 K": [0.0088, 0.087, 0.79, 3.0], "900 K": [0.0067, 0.066, 0.61, 2.7]}}, "fermi_level_above_the_conduction_band_bottom_eV": {"300 K": [-0.1, -0.03, 0.04, 0.26], "600 K": [-0.25, -0.12, 0.01, 0.25], "900 K": [-0.42, -0.23, -0.04, 0.24]}, "conductivity_mass_in_electron_masses": {"300 K": [0.83, 0.83, 0.86, 1.1], "600 K": [0.91, 0.91, 0.93, 1.1], "900 K": [0.98, 0.98, 1.0, 1.2]}, "seebeck_mass_in_electron_masses": {"300 K": [1.3, 1.3, 1.3, 1.1], "600 K": [1.2, 1.2, 1.2, 1.1], "900 K": [1.2, 1.2, 1.2, 1.1]}, "highest_power_factor_over_relaxation_time_1e10_W_per_m_K2_s": {"300 K": 7.0, "600 K": 16, "900 K": 25}, "doping_at_that_power_factor_per_cm3": {"300 K": 9e+19, "600 K": 2e+20, "900 K": 4e+20}, "seebeck_coefficient_at_that_power_factor_microvolt_per_K": {"300 K": -152, "600 K": -156, "900 K": -160}, "gap_of_these_bands_eV": 2.62}, "structure": {"cell": {"a": 5.458, "b": 4.839, "c": 11.852}, "sites": [["Sb", "4a", 0.0228, 0.0378, 0], ["Sb", "4a", 0.1303, 0.5011, 0.2485], ["O", "4a", 0.0772, 0.8011, 0.8051], ["O", "4a", 0.1502, 0.6658, 0.4064], ["O", "4a", 0.1537, 0.2976, 0.6925], ["O", "4a", 0.1811, 0.34, 0.0942]], "relaxed_in": "r²SCAN", "starting_structure": "a measured one from the Crystallography Open Database"}, "ground_state": {"method": "r²SCAN", "program": "dft", "energy_above_hull_meV_per_atom": 0, "magnetic_order": "none"}, "notes_on_the_results": {"notes": ["The bands have a gap of 2.62 eV, against a gap of 2.62 eV without spin–orbit coupling.", "Within 0.3 eV of their bottom, the conduction bands have minima at a point near k = (0, 0, 0.36) (2 valleys) and at the zone-boundary point k = (0, 0, 0.5) (one valley, in one spin–orbit branch, 0.02 eV higher). Here k is in the reciprocal axes of the conventional cell. Valleys with a barrier of under 15 meV between them count as one. Where the coupling parts the spins, a valley that is named for a point may lie beside it. Where two bands cross, the interpolation can make the crossing look like a valley.", "The sums count the calculated bands' states within 1.2 eV of the band edges, with BoltzTraP2's limit on the Fermi function's argument (fd._FD_XMAX) set to 60. For the second set, our script finds the mean squared velocity at each energy in bins of 0.005 meV, on up to eight randomly shifted k-meshes.", "BoltzTraP2 interpolated the bands from 405 k-points that symmetry leaves distinct, and misses further points near the edges by about 1 meV. The crystal's lattice planes lie up to 11.9 Å apart, so each k-point near a band edge was put on a line of 16 across the zone, at right angles to those planes. As a check, the sums were repeated with lines of half as many, and with a Fourier series that is smoother from one line to the next, each time with other random shifts. That changes the given tables of Seebeck coefficients and conductivities by 2% or less, with a coefficient's size taken as at least 86 μV/K and at most 500."]}, "run_times": {"this_property": ["r²SCAN+SOC single point with band energies, 3 runs (24 atoms, 32 k-points): from 42 s (bands at 33 k-points) to 61 s (bands at 51 k-points) on 16 vCPUs (AMD EPYC), summing to 2.7 min.", "r²SCAN+SOC single point with band energies, 2 runs (24 atoms, 32 k-points, bands at 147 k-points): 2.5 to 7.7 min each on 16 vCPUs (Intel Xeon).", "BoltzTraP2, band interpolation and Boltzmann transport, 3 runs (24 atoms, 22 bands): from 21 s (219 irreducible k-points) to 31 s (405 irreducible k-points) on 4 vCPUs (AMD EPYC), summing to 77 s.", "BoltzTraP2, band interpolation and search for valleys (24 atoms, 22 bands, 117 irreducible k-points): 2 s on 4 vCPUs (AMD EPYC).", "Together these used 3.5 vCPU-hours."]}}